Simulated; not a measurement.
{"formula": "LaCuO2", "space_group": "R-3m", "property": "point defect", "of": {"defect": "O vacancy"}, "method": {"name": "HSE06 supercell at one k-point, with the atoms held where r²SCAN left them after a search in PBEsol, and corrected for its size", "program": "VASP 6.6.1, with our DFT code for the band gap and the permittivities, and pydefect 0.10.1 for the correction", "known_error": "Seven anion vacancies' levels were 0.5 eV from measured ones on average."}, "notes": ["Charges from +2 to 0 were calculated, in a supercell of 48 atoms whose images lie 9.8 Å apart. There, at one mean-value k-point, away from Γ, VASP relaxed six defect structures with PBEsol, and then, with r²SCAN, the best at each charge that the defect held. A relaxation stops, often at its first step in the second functional, once it is predicted to gain under 4 meV more in the first or 8 meV in the second, and that gain is counted. One that runs out of steps may have up to 50 meV left. The size correction (after Kumagai and Oba) uses a static permittivity of 8.3 to 14.2 by axis.", "Only the nearest neighbours are listed, so longer bonds may be left out.", "The remaining notes are on the crystal's structure and ground state.", "r²SCAN binds monovalent Cu in oxides too weakly against divalent Cu and the metal, by about 0.1 eV for each Cu atom in our test against measurement. So it makes Cu₂O unstable against CuO and Cu, though the real one is stable.", "r²SCAN puts Cu's and Ag's filled d levels too high, so such a compound's gap is typically 0.8 to 1.5 eV too narrow, and can close."], "caution": "Some of these results are doubtful; see the notes after them.", "structure": {"cell": {"a": 3.853, "c": 16.889}, "sites": [["La", "3a", 0, 0, 0], ["Cu", "3b", 0, 0, 0.5], ["O", "6c", 0, 0, 0.3937]], "relaxed_in": "r²SCAN", "starting_structure": "a measured one from the Crystallography Open Database"}, "values": {"host_band_gap_eV": 3.87, "stable_charges": [2, 1, 0], "further_charges_may_be_stable": true, "transition_levels": [{"charges": "+2/+1", "above_valence_band_eV": 1.35, "below_conduction_band_eV": 2.52}, {"charges": "+1/0", "above_valence_band_eV": 1.74, "below_conduction_band_eV": 2.13}]}, "ground_state": {"method": "r²SCAN", "program": "our DFT code", "energy_above_hull_meV_per_atom": 19, "magnetic_order": "none"}, "notes_on_the_results": {"notes": ["VASP then ran HSE06 on three of the defect's structures and on the perfect cell, with the atoms held. Those are the states that were stable in r²SCAN or might become so, and the hybrid hasn't tested any other charge. The valence-band top is the perfect cell's highest level, moved by r²SCAN's step from its k-point to the true top, and the gap of 3.9 eV is HSE06's by our DFT code.", "As the Fermi level rises through the gap, the defect's charge goes from +2 to +1, then 0. (+2/+1) lies 1.35 eV above the valence-band top and 2.52 eV below the conduction-band bottom. (+1/0) lies 1.74 eV above the valence-band top and 2.13 eV below the conduction-band bottom. No negative state was found to be stable in the gap.", "Counting from the valence-band top, the study from r²SCAN's energies, in the same gap, has (+2/+1) at 1.53 eV; (+1/0) at 1.90 eV.", "At a charge of +2, one Cu atom nearby moves 1.4 Å, and then has 1 O at 1.86 Å. At a charge of +1, with one unpaired electron and 36% of the atoms' spin on one Cu, its nearest Cu (at first 1.79 Å away) moves about 0.25 Å outwards. At a charge of 0, its nearest Cu (at first 1.79 Å away) moves about 0.25 Å inwards.", "Much of the conduction-band bottom lies on La, whose 4f levels r²SCAN misplaces, so the defect's levels are less sure than usual. No run was made at a negative charge, since the search stops where PBEsol shows no level of the defect's own for more electrons, so such a state isn't ruled out.", "HSE06 often makes so wide a gap too narrow, by a few tenths of an eV or, in the widest, by over 2 eV, so levels may lie further from one edge or both than is given, and one just inside the true gap may be missed."]}, "run_times": {"this_property": ["Our DFT code, r²SCAN single point (4 atoms, 196 k-points): 6 s on 4 vCPUs (AMD EPYC).", "Our DFT code, HSE06 single point with band energies (4 atoms, 196 k-points, bands at 1 k-point): 17 s on 16 vCPUs (AMD EPYC).", "Our DFT code, r²SCAN single point with band energies (4 atoms, 256 k-points, bands at 4 k-points): 6 s on 4 vCPUs (AMD EPYC).", "Our DFT code, r²SCAN DFPT Γ-point phonons, permittivity and Born charges with their ground state (4 atoms, 196 k-points, further k-points of its own for the field's response): 22 s on 4 vCPUs (AMD EPYC).", "pydefect, finite-size charge corrections, 8 runs: 2 to 3 s each on 4 vCPUs (AMD EPYC), summing to 17 s.", "Its runs, timed or not, include those on the perfect crystal, and the semilocal search for the defect's structures."]}}